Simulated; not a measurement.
{"step": "CH3* → CH2* + H*", "face": "C49-TiSi₂(021)", "about": "Part of a network of reactions for the thermal atomic layer deposition of TiSi2 on itself. The slab was cut from the crystal at rev-vdW-DF2's lattice (a = 3.537, b = 13.585, c = 3.572 Å), and is 8.6 Å thick, with its lowest 56% of atoms held and Si outermost. In rev-vdW-DF2 it had the lowest surface energy, by only 0.1%, of 34 endings of 9 low-index faces that aren't polar, each in its smallest cell, at chemical potentials midway between those of the film's equilibria with its two neighbouring solids. In rev-vdW-DF2's tests of this slab with Cl, CO and an adatom, a finer k-mesh than the energies' moved an energy of adsorption by up to 0.010 eV (0.7%), a wider cell (where the site was the same) by 0.01 eV (0.8%), and more held layers by 0.04 eV (3.3%), where the percentages are of those energies' mean size. By rev-vdW-DF2's static energies this ending would take up more Si even at the film's Si-poor limit, so a lone fragment here binds to a face that would probably be partly covered. The solid TiSi2 of a cycle's reactions is the usual form, against which this one's static energy is -0.015 eV an atom in rev-vdW-DF2. The film is taken to be this form of the crystal, though it may grow in another, or be amorphous.", "method": "Plane-wave PAW DFT in our DFT code. rev-vdW-DF2 made the structures and vibrations, from starts that learned potentials proposed, and r²SCAN+rVV10, optB88-vdW and RPBE are single points on those structures. optB88-vdW is close kin to rev-vdW-DF2, so their agreement shows little, and RPBE has no dispersion, so it binds large fragments too weakly. A star marks what is adsorbed. Each fragment is alone in its cell on a clean face, where a film that grows is crowded and rough. Energies are electronic, with no zero-point energy unless they say so. The slab is Ti30Si60, with its lowest 50 atoms held, in a cell of 1.36 nm² by 25 Å, with a dipole correction. Its k-mesh is 2×2 shifted for structures and 3×3 for energies, which are extrapolated from a Gaussian smearing of 0.2 eV. Each energy had a search for lower electronic states. rev-vdW-DF2's also tested for a magnet, and the other methods have spin only where it found one. Wavenumbers are with the slab held still, so by the reduced mass the stretch of a bond to one of its atoms is too low, by up to about half where that atom is much the lighter. Reactants and products are each at their lowest found, and apart, from runs that aren't among those timed here. Atoms count as bonded within 1.22 times the sum of their covalent radii plus 0.1 Å, and hollows of different stacking aren't told apart.", "search": "The learned potential PET-MAD began 18 scans and 40 guesses with the bonds half made, and refined the lowest, which it also tried at 24 other places. Another learned potential climbed from 32 copies of the lowest tops. DFT tried 2 of the lowest paths, and a lower one may exist. Moves between sites and conformers are taken to be faster than the step. One calculator jumped between all these structures, which is the likely cause of any warning on its trajectory's energy.", "known_errors": ["Against 15 barriers of small molecules on Ru, Rh, Ir and NiAl, derived from measurements (three are those of functionals that match molecular beams, one of them RPBE), the mean absolute error was 0.41 eV (46% of the mean size) in rev-vdW-DF2, 0.50 (55%) in r²SCAN+rVV10, 0.35 (39%) in optB88-vdW and 0.16 (18%) in RPBE. On average rev-vdW-DF2 put the 7 from the gas 0.56 eV (77%) too low, the 5 splittings on the surface 0.29 eV (31%) too low and the 3 recombinations 0.28 eV (22%) too high. In rev-vdW-DF2, 29 differences between them of over 0.2 eV (0.87 on average) were 58% off, and 86% had the right sign. So rev-vdW-DF2 missed our pass mark (0.2 eV and 25%, with differences under 50% off and 85% right in sign). RPBE met it. Trends between faces are barely tested. No measured case had a halogen, a precursor or a large ligand, or was on Mo or a silicide.", "A random 162 steps were searched again on PET-MAD alone, about three times as hard and from another seed. In rev-vdW-DF2 its top was over 0.1 eV lower (about 14% of a typical barrier) in 24, and that much higher in 11. Only 10 of the lower ones were converged saddles that lead to the products, and those were at most 0.5 eV lower.", "As a test of the program alone, VASP made r²SCAN+rVV10 single points on the same structures for 1099 steps of smaller fragments without spin. Its barriers differed from our DFT code's by a mean 0.004 eV (0.6% of their mean size), and by at most 0.03."], "outcome": "The top is a saddle that was converged on DFT's forces, with a negative curvature along its mode. DFT relaxations from its two sides gave the structures before and after it. Those could stop at 0.05 eV/Å, so either may be a shelf and no true minimum.", "top_above_the_reactants_eV": {"rev-vdW-DF2": 0.92, "r²SCAN+rVV10": 1.0, "optB88-vdW": 0.94, "RPBE": 1.01, "range": "0.09 eV, 9% of their mean size (0.08 eV without RPBE)"}, "reaction_energy_eV": {"rev-vdW-DF2": 0.42, "r²SCAN+rVV10": 0.42, "optB88-vdW": 0.41, "RPBE": 0.51, "range": "0.10 eV, 23% of their mean size (0.01 eV without RPBE)", "signs": "agree"}, "rates": {"about": "By transition-state theory, at kT/h over the highest in free energy of the top and the two sides, with no tunnelling, diffusion or count of equivalent paths. Where two fragments meet, a constant is per site, and is to be multiplied by both coverages. The adsorbate's atoms vibrate harmonically on a rigid slab, with imaginary modes and those under 50 cm⁻¹ raised to that, which understates the entropy of what is loosely bound.", "°C": [200, 300, 400], "forward": {"rev-vdW-DF2_zero_point_change_to_the_top_eV": -0.16, "rev-vdW-DF2_prefactor_over_the_top_at_300_°C_per_s": "3.6e+12", "log10_rate_constant_per_s": {"rev-vdW-DF2": [4.4, 5.9, 6.9], "r²SCAN+rVV10": [3.5, 5.1, 6.3], "optB88-vdW": [4.1, 5.7, 6.7], "RPBE": [3.4, 5.1, 6.2], "range": [1.0, 0.8, 0.7], "range_without_RPBE": [0.9, 0.8, 0.6]}}, "backward": {"rev-vdW-DF2_zero_point_change_to_the_top_eV": -0.03, "rev-vdW-DF2_prefactor_over_the_top_at_300_°C_per_s": "7.0e+12", "log10_rate_constant_per_s": {"rev-vdW-DF2": [7.9, 8.8, 9.4], "r²SCAN+rVV10": [7.0, 8.0, 8.8], "optB88-vdW": [7.5, 8.5, 9.1], "RPBE": [7.8, 8.7, 9.4], "range": [0.9, 0.8, 0.6], "range_without_RPBE": [0.9, 0.8, 0.6]}}}, "in_rev-vdW-DF2": {"apart": {"CH3*": "C to 1 Si; H to 1 Ti", "CH2*": "C to 1 Si and 1 Ti", "H*": "H to 1 Si"}, "along_the_path": {"before": {"eV_against_the_top_on_the_structures_mesh": -0.92, "parting_C1–H2_Å": 1.13, "bonded": "C to 1 Si"}, "top": {"eV_against_the_top_on_the_structures_mesh": 0.0, "parting_C1–H2_Å": 1.79, "bonded": "C to 1 Si and 1 Ti; H to 1 Si and 1 Ti"}, "after": {"eV_against_the_top_on_the_structures_mesh": -0.18, "parting_C1–H2_Å": 2.61, "bonded": "C to 1 Si and 1 Ti; H to 1 Si and 1 Ti"}}, "at_the_top": {"bonds_to_the_slab_Å": {"C1–Si(s)": [1.85], "C1–Ti(s)": [2.31], "H2–Si(s)": [1.75], "H2–Ti(s)": [1.86]}, "own_bonds_Å": {"C1–H3": 1.1, "C1–H4": 1.1}, "bader_charge_e": -1.29, "bader_charges_e": {"C1": -1.03, "H2": -0.34, "H3": 0.04, "H4": 0.04}, "work_function_eV": {"clean": 4.95, "with_it": 4.79}, "d_band_centre_of_the_bonded_atoms_when_clean_eV": 1.01, "largest_move_of_a_slab_atom_Å": 0.15, "wavenumbers_cm-1": "566i 202 326 455 608 660 789 927 1309 1357 2970 3044", "structure_Å": "C1 0.00 0.00 0.91; H2 0.39 1.72 0.57; H3 -0.74 0.49 1.55; H4 0.82 -0.43 1.50; Ti(s) 0.97 0.90 -1.00; Si(s) -0.79 -1.12 -0.34; Si(s) 0.81 3.33 0.03"}}, "run_times": ["a search for a fragment's poses with the learned potential PET-MAD (94 atoms): 101 s on 16 vCPUs (Intel Xeon).", "a search for a step's saddles with the learned potential PET-MAD (94 atoms): 948 s on 16 vCPUs (Intel Xeon).", "rev-vdW-DF2 search for a saddle and its ends in our DFT code, with the learned potential PET-MAD choosing the steps (94 atoms): 751 s on 16 vCPUs (Intel Xeon).", "rev-vdW-DF2 relaxation of a slab in our DFT code (90 atoms): 52 s on 16 vCPUs (Intel Xeon).", "rev-vdW-DF2 single point on a slab in our DFT code, with a search for lower electronic states, 3 runs (90 to 94 atoms): 31 to 391 s each on 16 vCPUs (AMD EPYC, Intel Xeon).", "r²SCAN+rVV10 single point on a slab in our DFT code, with a search for lower electronic states, 2 runs (90 to 94 atoms): 119 to 150 s each on 16 vCPUs (AMD EPYC).", "optB88-vdW single point on a slab in our DFT code, with a search for lower electronic states, 2 runs (90 to 94 atoms): 33 to 87 s each on 16 vCPUs (AMD EPYC, Intel Xeon).", "RPBE single point on a slab in our DFT code, with a search for lower electronic states, 2 runs (90 to 94 atoms): 44 to 125 s each on 16 vCPUs (AMD EPYC, Intel Xeon).", "searches for saddles and their ends with a learned potential, and not DFT (94 atoms): 17 s on one shared H100.", "rev-vdW-DF2 force constants of an adsorbate by finite differences in our DFT code (94 atoms): 527 s on 16 vCPUs (Intel Xeon)."]}